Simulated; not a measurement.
{"material": "amorphous SiO₂/largely crystalline HfO₂ with an oxide layer of 75% Mo and 25% Tc", "family": "dipole layers between amorphous silica and largely crystalline hafnia", "design": {"dopant": "Tc", "codopant": "Mo", "share": 75}, "added_cations_1e14_per_cm2": {"Mo": 5.44, "Tc": 1.81}, "method": "Learned potentials made this structure. NEP89 quenched the two films, and PET-MAD relaxed them, and then, with every mass set to 25 u, melted the middle of the stack at 5000 K, held it at 3200 K for 4.5 ps, cooled it to 1400 K in 9 ps and then to 100 K, and relaxed it. r²SCAN at 500 eV (PAW, Γ point, dipole correction) then relaxed it for up to 12 steps, towards 0.12 eV/Å. Atoms tagged 0 stayed where the potentials put them, and those tagged 2 moved as one body. The undoped stacks' and crystalline oxides' values were calculated beforehand in the DFT code, with the same PAW files. A threshold shift is the vacuum step of a blank, which is the same stack with a layer of HfO₂, less this stack's. In trials with Tc alone, no chain of bonds joined the silica to the hafnia in 8 of 11 cells. The shift of such a cell is that of two separate faces with the oxide between them, and not of a bonded gate stack.", "check_against_measurements": "This method missed its check: for six elements, differences between mean shifts were 0.32 V off, where 0.25 was allowed and predicting no change gives 0.44. That supports a large change's direction, and not its size. The other quantities are unchecked. No measured shift was compared for Mo. No measured shift was compared for Tc.", "limits": "There is no silicon channel, gate metal or fixed charge, and the layer was put at the interface by hand. The potentials have no explicit long-range electrostatics. PET-MAD's energies favour large dipoles more than r²SCAN's do, so it probably exaggerates differences between layers. The slab's free faces can set its gap. The melt's height is fixed by an assumed volume for each oxide, which the added thickness mostly repeats.", "note": "This is one small glass. Its step scatters from glass to glass by 0.6 to 1.2 V, depending on the layer, so only the mean of many is a prediction. A state's shares are as the DFT code divides it among the atoms, and another division would give other shares.", "zero_of_the_shifts": "The blank only adds HfO₂ to HfO₂, which should shift nothing, yet its vacuum step lies 0.26 ± 0.05 V from that of the stack with no layer, for an unknown cause. So the zero of these shifts is unsure by about that much, and those from the blank were mostly more negative than the measured ones.", "r2SCAN": {"vacuum_step_hafnia_less_silica_eV": -0.745, "slab_gap_eV": 2.099, "highest_filled_state_shares": {"O": 0.94, "Si": 0.0, "Hf": 0.05, "Mo": 0.0, "Tc": 0.0}, "lowest_empty_state_shares": {"O": 0.37, "Si": 0.0, "Hf": 0.04, "Mo": 0.58, "Tc": 0.02}, "threshold_shift_V": -1.183, "largest_force_left_eV_per_angstrom": 0.492, "dopants": {"Mo": {"effective_coordination_number": 4.14, "oxygen_bond_angstrom": 1.79, "share_of_its_oxygens_on_Si": 0.04, "share_of_its_oxygens_on_Hf": 0.43}, "Tc": {"effective_coordination_number": 3.85, "oxygen_bond_angstrom": 1.712, "share_of_its_oxygens_on_Si": 0.12, "share_of_its_oxygens_on_Hf": 0.38}}, "Si_O_Si_bridges": 47, "oxygens_on_one_Si": 2, "O_O_bonds": 0}, "structure_from_the_learned_potentials": {"cell_angstrom": [10.5, 10.5, 31.0], "elements": "O O O O Si O O Si Si Si O O Si O O O O Si Si O O O O O Si Si O Si O O O O O Si Si Si O Si Si Si Si O O O O O O Si O O O O O O O O O O Si Si Si O O Si O O Si O O O Si O O O O O Hf O O Hf O O O O Hf O O O O O O O Hf O Hf O Hf O O Hf O O Hf Hf Hf Hf O Hf Hf O O Hf O O Hf O O O O O O Hf Hf O Hf O O O O O Hf Hf Hf O O Hf O Hf O O Hf O O O O O O O O O O Mo O O O O O Mo O Tc O O Mo O O O O O Tc Mo Mo O O O Mo O O", "tags": "101101000001100010010001011001010111111110001101100101011110111010010001211112222122122111112211122211121112211212122121211121121212222212211222111111111111111111111111111111111", "positions_angstrom": [[0.972, 6.182, 12.498], [8.428, 9.501, 7.26], [1.166, 2.407, 9.514], [0.612, 4.314, 21.926], [6.46, 1.243, 5.784], [2.044, 9.452, 17.305], [7.334, 5.438, 5.501], [0.918, 10.482, 6.298], [5.293, 10.36, 8.029], [8.407, 6.592, 5.959], [3.147, 2.494, 5.867], [9.0, 5.075, 12.336], [6.094, 8.972, 10.388], [2.041, 4.934, 5.837], [6.105, 4.55, 7.751], [6.341, 0.931, 7.376], [5.246, 10.166, 9.622], [0.314, 2.493, 8.111], [7.405, 8.448, 7.956], [1.888, 9.837, 9.853], [0.814, 1.424, 7.021], [8.409, 8.034, 5.129], [5.873, 8.886, 7.567], [4.722, 5.144, 10.045], [0.693, 5.272, 6.705], [5.242, 0.213, 12.332], [5.635, 1.703, 11.884], [3.574, 0.929, 5.912], [9.287, 2.164, 8.504], [5.292, 2.698, 9.456], [3.861, 0.274, 7.388], [2.153, 6.799, 10.245], [2.281, 0.068, 5.4], [0.527, 9.422, 9.066], [2.196, 7.057, 11.856], [0.029, 5.071, 11.759], [2.617, 0.839, 15.156], [0.778, 6.575, 9.429], [8.995, 1.23, 9.786], [7.442, 4.645, 12.271], [2.238, 10.069, 11.419], [7.872, 6.982, 7.452], [10.147, 10.115, 5.35], [5.003, 0.852, 5.114], [6.335, 9.61, 11.851], [10.466, 7.964, 9.45], [0.218, 3.897, 7.37], [6.382, 2.298, 10.586], [1.513, 0.986, 11.802], [9.927, 5.966, 5.934], [1.153, 6.205, 7.933], [5.213, 7.643, 10.497], [7.592, 0.254, 5.124], [1.875, 8.64, 12.135], [3.555, 4.084, 7.878], [7.408, 1.176, 10.02], [3.687, 6.475, 12.221], [7.214, 3.598, 11.064], [0.72, 2.229, 11.103], [6.264, 4.364, 6.119], [4.967, 6.227, 11.229], [9.799, 10.365, 9.516], [10.382, 5.454, 10.176], [4.898, 4.13, 8.791], [9.635, 1.878, 11.123], [6.743, 2.852, 5.669], [3.355, 4.049, 6.252], [0.842, 3.666, 11.829], [0.94, 9.397, 7.502], [4.732, 4.597, 5.564], [8.635, 9.6, 5.651], [7.446, 8.599, 9.575], [4.586, 9.546, 24.07], [0.342, 2.351, 14.101], [0.639, 0.695, 22.03], [3.205, 0.658, 22.235], [9.702, 7.769, 20.498], [7.355, 0.8, 25.83], [2.057, 9.544, 23.864], [0.815, 2.546, 25.453], [7.354, 7.802, 25.842], [9.09, 7.455, 15.572], [7.354, 4.295, 25.836], [4.911, 4.3, 25.879], [4.453, 0.821, 20.607], [4.911, 7.794, 25.881], [4.59, 2.548, 24.065], [8.465, 7.738, 22.194], [6.044, 0.864, 22.025], [8.418, 4.332, 22.21], [9.991, 4.461, 18.332], [9.924, 9.912, 16.429], [6.06, 2.547, 25.459], [9.833, 9.546, 24.073], [6.937, 5.076, 18.696], [3.086, 4.214, 22.188], [6.911, 2.8, 21.657], [4.912, 0.799, 25.881], [7.306, 6.055, 23.881], [6.058, 9.546, 25.462], [8.575, 1.812, 16.107], [2.932, 3.213, 14.06], [9.678, 4.413, 20.434], [0.809, 6.047, 25.455], [1.655, 2.566, 21.828], [1.841, 9.486, 21.782], [10.442, 2.397, 20.446], [3.471, 7.797, 24.35], [6.054, 6.048, 25.462], [0.363, 9.674, 20.181], [5.786, 4.452, 21.802], [8.718, 7.798, 24.364], [8.574, 1.064, 21.972], [7.304, 9.548, 23.877], [7.051, 6.088, 21.785], [4.588, 6.049, 24.062], [10.167, 4.3, 25.884], [7.802, 3.577, 19.86], [2.108, 7.8, 25.828], [9.484, 8.031, 18.41], [9.834, 6.05, 24.069], [4.075, 4.091, 20.156], [6.927, 9.531, 21.797], [4.062, 0.657, 18.558], [3.474, 4.298, 24.347], [5.444, 2.498, 20.276], [8.414, 6.098, 20.176], [2.061, 2.549, 23.864], [5.897, 7.772, 22.113], [2.108, 4.294, 25.821], [4.518, 7.7, 20.532], [3.476, 0.797, 24.348], [8.722, 4.299, 24.362], [10.168, 0.798, 25.882], [9.837, 2.55, 24.07], [0.813, 9.544, 25.454], [3.2, 7.852, 22.215], [8.725, 0.798, 24.359], [2.108, 0.795, 25.818], [4.239, 7.88, 18.454], [1.829, 6.026, 21.756], [2.058, 6.053, 23.868], [10.165, 7.795, 25.886], [7.31, 2.553, 23.875], [2.926, 2.37, 20.338], [3.009, 9.399, 20.117], [1.32, 6.602, 17.556], [4.693, 9.663, 16.561], [7.147, 3.915, 13.725], [9.226, 0.944, 18.844], [0.856, 1.853, 16.837], [3.877, 10.08, 15.048], [0.428, 6.103, 20.215], [2.388, 4.274, 18.725], [3.227, 8.656, 14.455], [8.454, 9.59, 20.478], [7.296, 6.725, 17.488], [9.771, 1.016, 17.011], [5.495, 2.442, 15.59], [6.292, 3.888, 15.345], [6.309, 5.804, 12.083], [5.235, 0.172, 13.952], [3.491, 9.489, 18.177], [5.984, 6.372, 20.014], [0.667, 7.839, 21.951], [7.316, 4.216, 16.704], [5.536, 9.549, 20.326], [7.417, 9.352, 16.799], [8.407, 8.007, 17.006], [1.693, 2.632, 15.065], [1.137, 4.936, 17.687], [1.365, 4.287, 15.977], [5.143, 5.091, 15.306], [5.163, 4.417, 18.51], [9.757, 0.61, 20.597], [3.308, 6.039, 20.406], [3.775, 10.309, 11.826]]}, "structure_after_r2SCAN": {"cell_angstrom": [10.5, 10.5, 31.0], "elements": "O O O O Si O O Si Si Si O O Si O O O O Si Si O O O O O Si Si O Si O O O O O Si Si Si O Si Si Si Si O O O O O O Si O O O O O O O O O O Si Si Si O O Si O O Si O O O Si O O O O O Hf O O Hf O O O O Hf O O O O O O O Hf O Hf O Hf O O Hf O O Hf Hf Hf Hf O Hf Hf O O Hf O O Hf O O O O O O Hf Hf O Hf O O O O O Hf Hf Hf O O Hf O Hf O O Hf O O O O O O O O O O Mo O O O O O Mo O Tc O O Mo O O O O O Tc Mo Mo O O O Mo O O", "tags": "101101000001100010010001011001010111111110001101100101011110111010010001211112222122122111112211122211121112211212122121211121121212222212211222111111111111111111111111111111111", "positions_angstrom": [[0.983, 6.16, 12.506], [8.428, 9.501, 7.26], [1.163, 2.411, 9.516], [1.023, 4.447, 22.472], [6.46, 1.243, 5.784], [2.182, 9.724, 18.291], [7.334, 5.438, 5.501], [0.918, 10.482, 6.298], [5.293, 10.36, 8.029], [8.407, 6.592, 5.959], [3.147, 2.494, 5.867], [9.003, 5.088, 12.351], [6.087, 8.984, 10.399], [2.041, 4.934, 5.837], [6.105, 4.55, 7.751], [6.341, 0.931, 7.376], [5.242, 10.171, 9.621], [0.314, 2.493, 8.111], [7.405, 8.448, 7.956], [1.85, 9.816, 9.879], [0.814, 1.424, 7.021], [8.409, 8.034, 5.129], [5.873, 8.886, 7.567], [4.714, 5.155, 10.038], [0.693, 5.272, 6.705], [5.194, 0.174, 12.396], [5.577, 1.658, 11.923], [3.574, 0.929, 5.912], [9.287, 2.164, 8.504], [5.31, 2.725, 9.501], [3.861, 0.274, 7.388], [2.136, 6.821, 10.253], [2.281, 0.068, 5.4], [0.502, 9.415, 9.064], [2.193, 7.052, 11.868], [0.026, 5.059, 11.774], [2.462, 0.688, 15.216], [0.771, 6.57, 9.433], [8.978, 1.232, 9.787], [7.436, 4.674, 12.383], [2.207, 10.051, 11.442], [7.872, 6.982, 7.452], [10.147, 10.115, 5.35], [5.003, 0.852, 5.114], [6.299, 9.597, 11.882], [10.44, 7.95, 9.43], [0.218, 3.897, 7.37], [6.36, 2.293, 10.666], [1.499, 0.98, 11.815], [9.927, 5.966, 5.934], [1.153, 6.205, 7.933], [5.222, 7.643, 10.486], [7.592, 0.254, 5.124], [1.855, 8.626, 12.173], [3.555, 4.084, 7.878], [7.397, 1.197, 10.057], [3.692, 6.484, 12.214], [7.183, 3.55, 11.252], [0.716, 2.221, 11.106], [6.264, 4.364, 6.119], [4.976, 6.232, 11.226], [9.775, 10.362, 9.503], [10.4, 5.436, 10.188], [4.898, 4.13, 8.791], [9.636, 1.867, 11.119], [6.743, 2.852, 5.669], [3.355, 4.049, 6.252], [0.826, 3.645, 11.858], [0.94, 9.397, 7.502], [4.732, 4.597, 5.564], [8.635, 9.6, 5.651], [7.442, 8.622, 9.576], [5.006, 9.677, 24.623], [0.495, 2.586, 14.369], [1.038, 0.81, 22.612], [3.604, 0.831, 22.777], [10.095, 7.894, 21.056], [7.775, 0.931, 26.382], [2.477, 9.675, 24.416], [1.235, 2.677, 26.005], [7.775, 7.933, 26.394], [9.421, 7.565, 16.103], [7.774, 4.426, 26.388], [5.332, 4.431, 26.431], [4.848, 0.939, 21.147], [5.331, 7.925, 26.434], [5.01, 2.679, 24.618], [8.874, 7.87, 22.74], [6.432, 0.988, 22.545], [8.866, 4.45, 22.755], [10.327, 4.502, 18.861], [10.153, 9.947, 16.965], [6.48, 2.678, 26.011], [10.253, 9.677, 24.625], [7.267, 5.131, 19.215], [3.496, 4.322, 22.673], [7.264, 2.958, 22.258], [5.333, 0.93, 26.434], [7.726, 6.186, 24.433], [6.478, 9.677, 26.014], [8.93, 1.904, 16.798], [3.182, 3.112, 14.536], [10.053, 4.541, 21.006], [1.23, 6.178, 26.007], [2.066, 2.697, 22.379], [2.267, 9.6, 22.327], [10.797, 2.522, 21.06], [3.892, 7.928, 24.902], [6.474, 6.178, 26.014], [0.773, 9.771, 20.781], [6.259, 4.591, 22.6], [9.139, 7.929, 24.916], [8.971, 1.14, 22.589], [7.724, 9.679, 24.429], [7.442, 6.198, 22.343], [5.009, 6.18, 24.614], [10.587, 4.431, 26.436], [8.13, 3.706, 20.432], [2.528, 7.931, 26.38], [9.792, 8.165, 18.954], [10.255, 6.181, 24.621], [4.325, 4.214, 20.537], [7.343, 9.667, 22.34], [4.539, 0.768, 19.063], [3.895, 4.429, 24.899], [5.721, 2.72, 20.931], [8.78, 6.228, 20.712], [2.482, 2.68, 24.416], [6.302, 7.888, 22.602], [2.528, 4.425, 26.374], [4.906, 7.835, 21.046], [3.897, 0.928, 24.9], [9.143, 4.43, 24.914], [10.588, 0.929, 26.434], [10.257, 2.681, 24.622], [1.233, 9.675, 26.006], [3.621, 7.969, 22.745], [9.145, 0.929, 24.911], [2.528, 0.926, 26.37], [4.555, 8.084, 18.97], [2.218, 6.151, 22.298], [2.479, 6.184, 24.421], [10.586, 7.926, 26.438], [7.73, 2.684, 24.427], [3.218, 2.474, 20.794], [3.474, 9.596, 20.704], [1.511, 6.64, 17.913], [4.52, 9.799, 16.786], [7.206, 4.126, 13.93], [9.732, 1.034, 19.405], [1.25, 1.853, 17.189], [3.801, 10.037, 15.171], [0.797, 6.215, 20.756], [2.734, 4.388, 19.084], [3.211, 8.561, 14.636], [8.871, 9.74, 21.026], [7.695, 6.75, 18.019], [10.156, 1.046, 17.587], [5.81, 2.485, 15.81], [6.452, 4.015, 15.614], [6.309, 5.821, 12.096], [5.134, 0.129, 14.02], [3.829, 9.687, 18.632], [6.284, 6.337, 20.562], [1.082, 7.945, 22.506], [7.496, 4.355, 16.935], [5.978, 9.667, 20.858], [7.646, 9.365, 17.341], [8.734, 8.097, 17.541], [1.798, 2.671, 15.42], [1.404, 4.976, 18.089], [1.54, 4.318, 16.366], [5.2, 5.112, 15.68], [5.518, 4.441, 18.944], [10.177, 0.724, 21.224], [3.644, 6.172, 20.888], [3.746, 10.267, 11.842]]}, "run_times": ["melt and quench of 2 cells with the learned potential PET-MAD, 64 runs (177 atoms): 2,484 to 8,202 s each on 4 vCPUs (AMD EPYC, Intel Xeon).", "r²SCAN relaxation, 128 runs (177 atoms): 149 to 1,150 s each on 16 vCPUs (AMD EPYC, Intel Xeon).", "HSE06 single point, 4 runs (177 atoms): 838 to 1,922 s each on 16 vCPUs (AMD EPYC, Intel Xeon)."]}